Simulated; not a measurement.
{"formula": "Bi2S3", "space_group": "C2/m", "property": "spin–orbit splittings at the band edges", "method": {"name": "r²SCAN with spin–orbit coupling", "program": "dft", "known_error": "In our tests on 11 semiconductors with no atom heavier than tellurium, r²SCAN's split-off energies were typically 5% under the measured ones (in Carrier and Wei, arXiv:cond-mat/0403409), while its gaps are usually too narrow, and its spin splittings have had only one test against measurement (Sakano et al., arXiv:1205.3005)."}, "notes": ["The bands, and so the gap, were made self-consistent with spin–orbit coupling, with no atom moved.", "The crystal has an inversion, which with time reversal keeps every level twofold, so no band's spins are split.", "Coordinates of k are in the reciprocal axes of the conventional cell.", "The remaining notes are on the crystal's structure and ground state.", "Without spin–orbit coupling, the gap in r²SCAN+rVV10 of a compound of Pb, Bi or Po can be far wider than the real one, as it is in PbTe and Bi₂Te₃.", "With spin–orbit coupling a gap in r²SCAN+rVV10 is usually too narrow, so it needn't be nearer the real one than the gap without."], "caution": "The crystal's structure or ground state is in some doubt; see the notes after the results.", "values": {"r²SCAN_gap_without_the_coupling_eV": 1.47, "r²SCAN_gap_with_the_coupling_eV": 0.92, "valence_top_at": "near k = (0.02, 0.31, 0)", "conduction_bottom_at": "near k = (0.23, 0, −0.48)", "valence_spin_splitting_meV": 0, "valence_spin_splitting_coefficient_α_eV_Å": 0, "conduction_spin_splitting_meV": 0, "conduction_spin_splitting_coefficient_α_eV_Å": 0}, "measured": ["Measured on Bi2S3 (Pnma): band gap 1.3 eV (direct)."], "structure": {"cell": {"a": 14.518, "b": 3.976, "c": 9.397, "beta": 95.62}, "sites": [["Bi", "4i", 0.1207, 0, 0.4892], ["Bi", "4i", 0.3171, 0, 0.8707], ["S", "4i", 0.135, 0, 0.9416], ["S", "4i", 0.2623, 0, 0.3412], ["S", "4i", 0.4606, 0, 0.6766]], "relaxed_in": "r²SCAN+rVV10", "starting_structure": "a guess, made by putting other elements into a known structure and scaling its cell"}, "ground_state": {"method": "r²SCAN+rVV10", "program": "dft", "energy_above_hull_meV_per_atom": 60, "magnetic_order": "none"}, "notes_on_the_results": {"notes": ["Without the coupling, neither edge is a threefold level that lies clear of the other bands, so no split-off energy is given.", "The remaining notes are on the crystal's structure and ground state.", "The crystal's relaxation moved far from the starting structure.", "The crystal lies 60 meV per atom above another structure of this formula, a measured one (COD 9003474) in space group Pnma."]}, "run_times": {"this_property": ["r²SCAN single point, 2 runs (10 atoms): 9 s (40 k-points) and 13 s (144 k-points) on 4 vCPUs (AMD EPYC).", "r²SCAN single point with band energies, 2 runs (10 atoms, 40 k-points): 8 s (bands at 100 k-points) and 9 s (bands at 79 k-points) on 16 vCPUs (AMD EPYC).", "r²SCAN single point with band energies (10 atoms, 40 k-points, bands at 15 k-points): 11 s on 4 vCPUs (AMD EPYC).", "r²SCAN+SOC single point with band energies (10 atoms, 40 k-points, with a search for the band edges over many further k-points): 11 s on 16 vCPUs (AMD EPYC).", "Together these used 9.7 vCPU-minutes."]}}